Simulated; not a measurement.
{"formula": "NaLi2UCl6", "space_group": "R3", "property": "refractive index and optical absorption", "method": {"name": "r²SCAN+U by independent particles, moved to HSE06's gap, without excitons, local fields, phonons or spin–orbit coupling", "program": "dft", "known_error": "We have no test on magnets, and in our tests on 54 other crystals with direct gaps over 1.2 eV, it missed the refractive index measured below the gap by 3% on average."}, "notes": ["In a magnet one shift for all transitions is crude, and those within an ion's own shell, which colour many such crystals, are missing. With uranium, spin–orbit coupling could lower the edge by anything from almost nothing to about 1.2 eV, and no value from this spectrum is corrected for that. If p, d or f levels of uranium form a band edge, spin–orbit coupling mixes them, which can brighten a weak or forbidden transition, though not one that parity forbids. r²SCAN+U misplaces the f levels of uranium, so the transitions from or to them are unreliable.", "Spin–orbit coupling, which is left out, splits a partly filled f shell, and may change the gap and this spectrum markedly.", "The onsets share the error of HSE06's gap. We have no test on such magnets, and in our tests on four magnetic dioxides of actinides HSE06 missed the measured gap by 0.3 eV on average.", "Coordinates of k are in the reciprocal axes of the conventional cell.", "The remaining notes are on the crystal's structure and ground state.", "The ground state's moments on uranium are the spins alone, without the orbital moments that spin–orbit coupling brings. The real moments on uranium, and their order, may be quite different, or they may vanish.", "In our tests on UO₂, CeO₂ and CeF₃, the gap in r²SCAN+U was about 1 to 3 eV too narrow (against the measured gaps in Chen and Kaltsoyannis, J. Phys. Chem. C 126, 11426, 2022; Lukens et al., Chemical Science, 2023; and Itoh et al., Journal of Luminescence, 2009).", "With spin–orbit coupling a gap in r²SCAN+U is usually too narrow, so it needn't be nearer the real one than the gap without.", "r²SCAN+U can choose the wrong magnetic order, or give one to a crystal that really has none."], "caution": "The crystal's structure or ground state is in some doubt; see the notes after the results.", "structure": {"cell": {"a": 6.747, "c": 18.225}, "sites": [["Na", "3a", 0, 0, 0], ["Li", "3a", 0, 0, 0.2044], ["Li", "3a", 0, 0, 0.7067], ["U", "3a", 0, 0, 0.5043], ["Cl", "9b", 0.0432, 0.3422, 0.7731], ["Cl", "9b", 0.047, 0.7052, 0.2729]], "relaxed_in": "r²SCAN+U (U = 1 eV on uranium)", "starting_structure": "a calculated one from the Alexandria database"}, "values": {"refractive_index_at_long_wavelengths": 1.73, "electronic_permittivity": 3.0, "refractive_index_at_589_nm": 1.77, "refractive_index_at_589_nm_by_polarisation": {"across c": 1.77, "along c": 1.76}, "birefringence_at_long_wavelengths": 0.009, "birefringence_at_589_nm": 0.01, "abbe_number": 26, "onset_of_direct_absorption_at_1_per_μm_eV": 3.48, "onset_above_band_gap_eV": 0.01, "onset_of_direct_absorption_at_10_per_μm_eV": 3.77, "direct_absorption_at_589_nm_per_μm": 0, "efficiency_of_an_ideal_solar_cell_0.5_μm_thick_by_direct_absorption_percent": 1.3}, "ground_state": {"method": "r²SCAN+U", "program": "dft", "energy_above_hull_meV_per_atom": 44, "magnetic_order": "ferromagnetic", "kind_of_order_is_decided_in_this_method": false}, "notes_on_the_results": {"notes": ["Every transition is moved up by 0.84 eV, which makes the least direct gap 3.48 eV, as in HSE06. That is also its band gap, to within 0.02 eV.", "The transition across r²SCAN+U's least direct gap, at a point near k = (0.41, −0.4, 0.09), is weak: its Kane energy 2|p|²/m is 0.02 eV, as a mean over polarisations. That is summed over the 3 transitions within about 0.03 eV of the lowest. No transition at that point up to 3.0 eV higher has a mean Kane energy of 1 eV.", "The polarisations' onsets lie close together: their spread, from where one reaches 1 per μm to where all do, is 0.01 eV.", "Up to 10 eV, the mean ε₂, smoothed by 0.1 eV, has peaks of 1.4 at 3.9 eV and 3.1 at 8.0 eV.", "The remaining notes are on the crystal's structure and ground state.", "The magnetic order is undecided, since the lowest states are too close to rank with confidence."]}, "run_times": {"this_property": ["HSE06 single point with band energies, 2 runs (10 atoms, 3×3×3 k-mesh, bands at 6 k-points, spin-polarised): 98 s to 3.5 min each on 16 vCPUs (Intel Xeon).", "PBEsol+U single point, 3 runs (10 atoms, 16 k-points, spin-polarised): 8 to 48 s each on 4 vCPUs (Intel Xeon), summing to 85 s.", "PBEsol+U search for the lowest filling of the orbitals (10 atoms, 16 k-points, spin-polarised, light settings): 61 s on 4 vCPUs (Intel Xeon).", "r²SCAN+U single point with independent-particle optics, 2 runs (10 atoms, 196 k-points, spin-polarised): 53 s (1 k-point for the optics, 33 empty bands) and 2.8 min (57 empty bands, k·p interpolation between the k-points) on 16 vCPUs (Intel Xeon).", "Together these used 2.5 vCPU-hours."]}}